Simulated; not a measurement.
{"formula": "BaNiIrGa", "space_group": "R3m", "property": "orbital make-up of the electronic states", "method": {"name": "r²SCAN, with Löwdin's projections of the states", "program": "our DFT code", "known_error": "In our tests on 61 crystals, our DFT code and VASP agreed within 0.05 eV on a centre and 1 point on a share nine times in ten, but another choice of orbitals often changes a share by 10 to 60% of itself, and typically moves a centre by 0.1 eV, or by 0.3 for an early metal's d and 0.7 for a metal's p."}, "notes": ["Our DFT code projects the states on free atoms' orbitals, made orthogonal by Löwdin's method, and our own script averages over energy, so counts and shares are approximate.", "A shell's centre is the mean energy of the middle 80% of its filled states, over all its element's atoms, and its marks are the means around their 10% and 90% points. Its count includes its share of the bonds, so a formally empty shell has one too.", "Energies are from the Fermi level, and states are counted down to −12 eV, or −17 for Ba 5p, Ga 4s and Ga 4p. A shell may have gaps between its marks, so its centre is a mean and needn't be a level. Weight in a distant band can pull a mark far out, and the centre too.", "Densities of states are of both spins, and are converged to about 5%, except beside narrow peaks and in dips. Those at the Fermi level are averaged over about 0.1 eV, so beside a steep edge they take in its tail.", "The rest of the states lies in shells that aren't named, such as most elements' outer s, or in no orbital, as between the atoms. Most metals' empty p shells aren't projected on, so their neighbours' counts and shares take in part of that weight.", "The empty d shell of Ba is projected on for the shares, and not for the counts.", "The d shell of Ba is wide enough to take in part of the neighbours' states, so its weight at the Fermi level can be too high.", "These states are calculated without spin–orbit coupling, which would split Ba 5p and Ir 5d."], "caution": "The crystal's structure or ground state is in some doubt; see the notes after the results.", "structure": {"cell": {"a": 4.267, "c": 16.942}, "sites": [["Ba", "3a", 0, 0, 0], ["Ni", "3a", 0, 0, 0.1873], ["Ir", "3a", 0, 0, 0.499], ["Ga", "3a", 0, 0, 0.8106]], "relaxed_in": "r²SCAN", "starting_structure": "a calculated one from the Alexandria database"}, "values": {"filled_shells": {"Ba 5p": {"electrons_per_atom": 6.0, "centre_eV": -13.93, "lower_mark_eV": -14.2, "upper_mark_eV": -13.5}, "Ni 3d": {"electrons_per_atom": 8.9, "centre_eV": -1.86, "lower_mark_eV": -3.5, "upper_mark_eV": -0.7}, "Ir 5d": {"electrons_per_atom": 8.2, "centre_eV": -2.73, "lower_mark_eV": -4.6, "upper_mark_eV": -0.9}, "Ga 4s": {"electrons_per_atom": 1.4, "centre_eV": -7.02, "lower_mark_eV": -8.7, "upper_mark_eV": -2.4}, "Ga 4p": {"electrons_per_atom": 2.6, "centre_eV": -3.25, "lower_mark_eV": -6.8, "upper_mark_eV": -0.8}}, "states_at_the_fermi_level_per_eV_per_atom": 0.67, "mean_states_per_eV_per_atom_in_ranges_from_the_fermi_level": {"−1.5 to 0 eV": 1.03, "−0.3 to 0 eV": 0.6, "0 to 0.3 eV": 0.86, "0 to 1.5 eV": 0.76}, "shares_at_the_fermi_level_percent": {"Ni 3d": 33, "Ir 5d": 30, "Ba 5d": 14, "Ga 4p": 13, "Ga 4s": 2, "the rest": 9}, "states_at_the_fermi_level_per_eV_per_atom_of_its_element": {"Ba 5d": 0.38, "Ni 3d": 0.88, "Ir 5d": 0.79, "Ga 4s": 0.045, "Ga 4p": 0.34}}, "ground_state": {"method": "r²SCAN", "program": "our DFT code", "energy_above_hull_meV_per_atom": 66, "magnetic_order": "none"}, "notes_on_the_results": {"notes": ["Within 1.5 eV of the Fermi level the density of states, per eV and atom and averaged over about 0.1 eV, is highest (2.14) at −0.80 eV. It stays above half of that from −0.97 to −0.68 eV. Within 1.5 eV of the Fermi level it is lowest (0.47) at −0.55 eV.", "The remaining notes are on the crystal's structure and ground state.", "Spin–orbit coupling takes the ground state's density of states at the Fermi level from 0.67 to 0.90 per eV per atom. So large a change may come from a sharp peak, and is then unreliable."]}, "run_times": {"this_property": ["Our DFT code, r²SCAN single point with density of states, 2 runs (4 atoms, 10×10×10 k-mesh, 18×18×18 k-mesh for the density of states): 24 to 26 s each on 16 vCPUs (AMD EPYC).", "Of these, the runs added for the analysis of the shells (methods run: r²SCAN) used 6.4 vCPU-minutes.", "Of these, the runs added for the analysis of the Fermi level (methods run: r²SCAN) used 6.9 vCPU-minutes.", "A calculation may also rest on runs that weren't added for it."]}}